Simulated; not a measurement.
{"material": "amorphous Nb₀.₈Ti₀.₂O₂.₄ on monolayer WS₂", "family": "amorphous insulators on monolayer channels", "design": {"channel": "WS2", "host": "Nb", "guest": "Ti", "share": 0.2, "nitrogen": 0}, "what": "one periodic stack of amorphous Nb₀.₈Ti₀.₂O₂.₄ and monolayer WS₂, with two interfaces", "formula": "Nb24Ti6W12H8O76S24", "method": "A stack is periodic, with one perfect trigonal prismatic sheet of 12 formula units between the two faces of a film of the insulator. The film was melted and quenched alone by the learned potential PET-MAD, with every mass set to 25 u, and four hydrogens on each face, which extra anions balance (two H₂O in an oxide). Restraints kept it within 21 Å, the anions apart, and each hydrogen on an anion near its face. That potential, with D3's dispersion, laid the sheet on the film and set the stack's height. Then r²SCAN+rVV10 relaxed its atoms for up to about eight steps at Γ, and r²SCAN at one other k-point lined up the sheet and the film's middle by the potentials at their atoms. The insulator's edges are medians over 6 cells of the glass alone, which PET-MAD quenched and r²SCAN relaxed. They are from PBE0 with 1/ε∞ of exact exchange, in one snapshot of PET-MAD's zero-point and 300 K vibrations. The sheet is cut from the 2H crystal, as r²SCAN+rVV10 relaxes that. Its edges are the free sheet's in HSE06, each moved as spin–orbit coupling moves r²SCAN's. The code is our DFT code, but for the crystal, the spin–orbit shifts and the glass's ε∞, which are VASP's.", "check_against_measurements": {"summary": "This method failed its check, against 20 barriers for holes by photoemission on MoS₂ and WS₂ of one or more layers. A change of insulator was 1.31 eV off (root mean square), where 0.5 was allowed and predicting no change gives 1.28. The values were 1.0 eV off, and the worst, one each of TiO₂ and ZnO, 2.5 eV. Three changes of channel on silica were 0.95 eV off, against 0.57. Six conduction edges by internal photoemission were from 0.4 eV too low to 1.4 eV too high. These figures are from before hydrogen was tethered to the anions in the melt. The channel's gap, which the barrier for electrons subtracts, is unchecked, as are the density, the permittivity and the bonds.", "properties": {}}, "caveats": ["The barriers rest on the dipoles of the film's faces, which the potential and the assumed amount of hydrogen set, and the standard errors leave that out. The potential feels no long-range field, and nothing keeps a film unpolarised. So a stack's barriers are for the film's middle, between faces whose own can differ by 2 eV. An insulator that is grown on a sheet may meet it quite differently, and its screening of the sheet's gap isn't included.", "A stack has a gap if r²SCAN gives it over 0.3 eV at its one k-point. The others are averaged in, and the mean is unsound if they are the majority.", "By our own rule, a cell is partly crystallised if its cations' strongest Bragg peak is over half a perfect crystal's. Glassy ones have 0.15 to 0.4 of it, and some lie between.", "The hybrid's gaps of these glasses can miss those of real films by about 2 eV either way. Silica's is 9.9 eV against a measured 8.9 (Afanas'ev and Stesmans, 2000).", "The quick quench leaves defects in some films, such as molecules of water, or silicon with under four anions."], "this_stack": {"electron_barrier_ev": -0.068, "hole_barrier_ev": 3.273, "r2scan_gap_at_one_k_point_ev": 1.495}, "mean_of_all_stacks": {"electron_barrier_ev": -0.095, "hole_barrier_ev": 3.3, "percent_with_a_gap": 100.0}, "partly_crystallised": false, "strongest_bragg_peak_of_the_cations": 0.25, "closest_pair_across_without_hydrogen": {"atoms": "S–O", "angstrom": 2.94}, "hydrogens_on_no_anion": 0, "oxygens_with_two_or_more_hydrogens": 2, "quench_ps": 14.7, "structure_from_learned_potential": {"lattice_angstrom": [[10.97, 0.0, 0.0], [-5.485, 9.5, 0.0], [0.0, 0.0, 24.243]], "sites_fractional": [["W", 0.1699, 0.6445, 0.0734], ["S", 0.8353, 0.31, 0.0099], ["S", 0.8368, 0.3114, 0.1383], ["W", 0.3377, 0.9773, 0.0733], ["S", 0.0027, 0.6435, 0.0091], ["S", 0.0033, 0.6446, 0.1379], ["W", 0.1693, 0.1436, 0.0739], ["S", 0.8363, 0.8109, 0.0092], ["S", 0.8373, 0.8118, 0.1378], ["W", 0.3369, 0.4781, 0.0739], ["S", 0.0033, 0.1444, 0.0093], ["S", 0.0026, 0.1453, 0.1374], ["W", 0.5033, 0.8109, 0.0738], ["S", 0.1699, 0.4775, 0.0093], ["S", 0.1696, 0.4778, 0.1378], ["W", 0.5035, 0.3105, 0.0742], ["S", 0.1697, 0.9774, 0.0091], ["S", 0.1707, 0.9765, 0.1369], ["W", 0.6693, 0.6444, 0.0737], ["S", 0.3365, 0.3098, 0.0104], ["S", 0.3353, 0.3105, 0.1384], ["W", 0.836, 0.9775, 0.0736], ["S", 0.5029, 0.6442, 0.0093], ["S", 0.503, 0.6445, 0.1384], ["W", 0.669, 0.1435, 0.0741], ["S", 0.3367, 0.8102, 0.009], ["S", 0.3363, 0.8106, 0.138], ["W", 0.8363, 0.4776, 0.0737], ["S", 0.504, 0.145, 0.0093], ["S", 0.5026, 0.1436, 0.1385], ["W", 0.0029, 0.8102, 0.0733], ["S", 0.6697, 0.4774, 0.0094], ["S", 0.6703, 0.4785, 0.1382], ["W", 0.0028, 0.3112, 0.0734], ["S", 0.67, 0.9777, 0.0093], ["S", 0.6701, 0.9774, 0.1384], ["O", 0.4806, 0.1801, 0.429], ["Nb", 0.4569, 0.1691, 0.5139], ["O", 0.8092, 0.3149, 0.7162], ["O", 0.7271, 0.0311, 0.4478], ["O", 0.3673, 0.7687, 0.3856], ["O", 0.5416, 0.5964, 0.8383], ["O", 0.1888, 0.5089, 0.8481], ["O", 0.2248, 0.0275, 0.7807], ["O", 0.8863, 0.9777, 0.5191], ["O", 0.2454, 0.7653, 0.6021], ["O", 0.2476, 0.288, 0.6824], ["O", 0.9285, 0.4398, 0.4732], ["O", 0.2432, 0.0565, 0.6717], ["O", 0.341, 0.6821, 0.7741], ["O", 0.2726, 0.4544, 0.4876], ["O", 0.3681, 0.905, 0.6917], ["O", 0.0164, 0.2778, 0.441], ["O", 0.9849, 0.876, 0.3308], ["Ti", 0.4428, 0.4701, 0.5262], ["O", 0.2621, 0.1373, 0.4963], ["Nb", 0.9525, 0.0185, 0.2976], ["O", 0.1071, 0.887, 0.5704], ["Nb", 0.6246, 0.5572, 0.3845], ["Nb", 0.3631, 0.8805, 0.3254], ["Nb", 0.0906, 0.0157, 0.5285], ["O", 0.1394, 0.7122, 0.7011], ["Nb", 0.3945, 0.1801, 0.3664], ["O", 0.2588, 0.9578, 0.381], ["Ti", 0.0083, 0.4493, 0.8318], ["Ti", 0.2116, 0.4146, 0.6411], ["O", 0.3432, 0.441, 0.9004], ["Nb", 0.8939, 0.2072, 0.7261], ["Nb", 0.8629, 0.5022, 0.4014], ["O", 0.5648, 0.379, 0.642], ["Nb", 0.8389, 0.9423, 0.4412], ["O", 0.0779, 0.1272, 0.5832], ["O", 0.0289, 0.681, 0.4082], ["O", 0.4542, 0.7344, 0.4845], ["O", 0.0305, 0.2332, 0.3056], ["O", 0.6739, 0.8266, 0.7777], ["Nb", 0.656, 0.3582, 0.7048], ["O", 0.5682, 0.6264, 0.5638], ["Ti", 0.5839, 0.9994, 0.6607], ["O", 0.4334, 0.2478, 0.7301], ["O", 0.4384, 0.0928, 0.3106], ["O", 0.1642, 0.4846, 0.7005], ["O", 0.7805, 0.5662, 0.3447], ["O", 0.5001, 0.5263, 0.4486], ["Nb", 0.6004, 0.7366, 0.6284], ["Nb", 0.4001, 0.0564, 0.7472], ["O", 0.0232, 0.9299, 0.4509], ["O", 0.7258, 0.0417, 0.7186], ["O", 0.6663, 0.4653, 0.7648], ["O", 0.4462, 0.5355, 0.744], ["O", 0.9971, 0.8108, 0.6724], ["O", 0.5043, 0.8817, 0.2822], ["Nb", 0.1747, 0.8698, 0.6453], ["Ti", 0.3789, 0.2531, 0.6388], ["Nb", 0.1983, 0.1718, 0.7488], ["O", 0.1168, 0.4384, 0.5823], ["O", 0.3697, 0.597, 0.6389], ["O", 0.984, 0.5641, 0.7849], ["O", 0.7825, 0.9426, 0.2718], ["O", 0.2363, 0.4709, 0.3781], ["O", 0.9795, 0.2279, 0.6528], ["O", 0.7195, 0.115, 0.6127], ["O", 0.9139, 0.4291, 0.8961], ["Nb", 0.3647, 0.8006, 0.5379], ["O", 0.9332, 0.0569, 0.3797], ["O", 0.7799, 0.2965, 0.3937], ["O", 0.8541, 0.7282, 0.7706], ["O", 0.5222, 0.362, 0.5202], ["O", 0.1886, 0.6371, 0.5026], ["Nb", 0.7929, 0.2253, 0.4639], ["O", 0.7462, 0.7643, 0.4184], ["Ti", 0.0726, 0.8573, 0.3904], ["O", 0.0003, 0.5001, 0.3305], ["O", 0.8251, 0.5273, 0.6751], ["O", 0.2212, 0.1908, 0.374], ["Nb", 0.9408, 0.6537, 0.7267], ["O", 0.4018, 0.1333, 0.5881], ["O", 0.255, 0.3149, 0.8015], ["Nb", 0.3111, 0.6868, 0.7007], ["O", 0.501, 0.3777, 0.3511], ["O", 0.725, 0.5066, 0.4425], ["Nb", 0.3934, 0.6241, 0.4183], ["O", 0.5178, 0.8671, 0.5887], ["O", 0.9467, 0.2796, 0.7989], ["O", 0.0788, 0.0462, 0.2383], ["O", 0.5613, 0.1452, 0.689], ["O", 0.3803, 0.9556, 0.5053], ["O", 0.5044, 0.0648, 0.8015], ["O", 0.6616, 0.6659, 0.6833], ["Nb", 0.6482, 0.6503, 0.7677], ["O", 0.5245, 0.8104, 0.6872], ["Nb", 0.098, 0.4437, 0.5075], ["O", 0.6483, 0.2019, 0.5091], ["O", 0.7729, 0.9081, 0.6169], ["Nb", 0.1103, 0.2776, 0.3756], ["O", 0.0115, 0.1074, 0.7447], ["Nb", 0.8812, 0.1035, 0.5906], ["Nb", 0.3545, 0.5181, 0.8121], ["O", 0.5227, 0.6493, 0.3605], ["O", 0.3364, 0.3636, 0.5891], ["O", 0.9059, 0.2312, 0.5319], ["O", 0.2052, 0.7691, 0.2914], ["H", 0.9685, 0.4287, 0.3023], ["H", 0.6012, 0.9011, 0.2783], ["H", 0.0703, 0.5913, 0.3143], ["H", 0.1466, 0.0153, 0.2356], ["H", 0.2497, 0.368, 0.9102], ["H", 0.813, 0.3797, 0.8986], ["H", 0.6942, 0.9133, 0.7576], ["H", 0.408, 0.4092, 0.9106]]}, "structure_after_r2scan": {"lattice_angstrom": [[10.97, 0.0, 0.0], [-5.485, 9.5, 0.0], [0.0, 0.0, 24.243]], "sites_fractional": [["W", 0.1572, 0.6104, 0.0774], ["S", 0.8229, 0.2763, 0.0129], ["S", 0.8239, 0.2767, 0.1424], ["W", 0.3243, 0.943, 0.0771], ["S", 0.9904, 0.6102, 0.0128], ["S", 0.9907, 0.6101, 0.1424], ["W", 0.1563, 0.1095, 0.0775], ["S", 0.8233, 0.7765, 0.0129], ["S", 0.8243, 0.7774, 0.1425], ["W", 0.324, 0.4436, 0.0778], ["S", 0.9899, 0.1098, 0.0126], ["S", 0.9895, 0.1107, 0.1418], ["W", 0.4903, 0.7768, 0.0777], ["S", 0.1573, 0.4434, 0.0127], ["S", 0.1567, 0.4434, 0.1421], ["W", 0.4906, 0.2764, 0.0778], ["S", 0.1568, 0.943, 0.0126], ["S", 0.1579, 0.9425, 0.1412], ["W", 0.6573, 0.6103, 0.0779], ["S", 0.3238, 0.2761, 0.0134], ["S", 0.3232, 0.2759, 0.1424], ["W", 0.8233, 0.9434, 0.0775], ["S", 0.4911, 0.6105, 0.0133], ["S", 0.4904, 0.6102, 0.1426], ["W", 0.657, 0.1099, 0.0777], ["S", 0.3241, 0.7764, 0.0124], ["S", 0.3235, 0.7768, 0.1423], ["W", 0.8241, 0.4435, 0.0776], ["S", 0.4911, 0.1104, 0.0128], ["S", 0.49, 0.1093, 0.1424], ["W", 0.9901, 0.7762, 0.0774], ["S", 0.6571, 0.4435, 0.013], ["S", 0.6573, 0.4433, 0.1425], ["W", 0.99, 0.2767, 0.0772], ["S", 0.6567, 0.9433, 0.0128], ["S", 0.6569, 0.9434, 0.1424], ["O", 0.4777, 0.1926, 0.427], ["Nb", 0.4584, 0.1768, 0.5097], ["O", 0.819, 0.3392, 0.7106], ["O", 0.7333, 0.0369, 0.4501], ["O", 0.3611, 0.7718, 0.3843], ["O", 0.5572, 0.6215, 0.8392], ["O", 0.2084, 0.5361, 0.8476], ["O", 0.2406, 0.0525, 0.7828], ["O", 0.897, 0.9874, 0.5195], ["O", 0.274, 0.7962, 0.606], ["O", 0.2771, 0.3176, 0.6807], ["O", 0.9233, 0.4477, 0.473], ["O", 0.2552, 0.0851, 0.6742], ["O", 0.3407, 0.6831, 0.7672], ["O", 0.2624, 0.4621, 0.4835], ["O", 0.3339, 0.9041, 0.7057], ["O", 0.0088, 0.2893, 0.4332], ["O", 0.9851, 0.8723, 0.3337], ["Ti", 0.4405, 0.4875, 0.5221], ["O", 0.2568, 0.1339, 0.492], ["Nb", 0.9609, 0.0185, 0.2974], ["O", 0.1054, 0.8811, 0.5731], ["Nb", 0.6225, 0.5624, 0.3823], ["Nb", 0.3618, 0.8886, 0.3234], ["Nb", 0.0942, 0.0093, 0.5282], ["O", 0.1158, 0.6976, 0.689], ["Nb", 0.391, 0.1871, 0.3629], ["O", 0.2646, 0.9627, 0.3813], ["Ti", 0.0281, 0.4807, 0.8309], ["Ti", 0.2089, 0.4245, 0.6406], ["O", 0.349, 0.4425, 0.8991], ["Nb", 0.9257, 0.2537, 0.7217], ["Nb", 0.8576, 0.5032, 0.3993], ["O", 0.543, 0.3702, 0.6409], ["Nb", 0.8422, 0.9443, 0.4412], ["O", 0.0893, 0.1251, 0.5841], ["O", 0.0294, 0.6768, 0.4059], ["O", 0.4469, 0.7276, 0.4843], ["O", 0.025, 0.2308, 0.3037], ["O", 0.6785, 0.8543, 0.7762], ["Nb", 0.6562, 0.3711, 0.7003], ["O", 0.5652, 0.6325, 0.5647], ["Ti", 0.6241, 0.0325, 0.6598], ["O", 0.4826, 0.2756, 0.747], ["O", 0.4352, 0.0988, 0.3076], ["O", 0.1511, 0.4804, 0.7002], ["O", 0.7793, 0.5727, 0.3433], ["O", 0.4913, 0.5246, 0.4451], ["Nb", 0.5962, 0.7514, 0.6271], ["Nb", 0.418, 0.0743, 0.7541], ["O", 0.0177, 0.9181, 0.4522], ["O", 0.7601, 0.0783, 0.7165], ["O", 0.712, 0.5129, 0.7568], ["O", 0.4654, 0.5504, 0.7458], ["O", 0.0041, 0.8354, 0.6791], ["O", 0.5045, 0.8841, 0.2832], ["Nb", 0.1756, 0.8838, 0.6498], ["Ti", 0.3612, 0.2577, 0.6236], ["Nb", 0.2124, 0.1875, 0.745], ["O", 0.1193, 0.4628, 0.5818], ["O", 0.3693, 0.61, 0.6407], ["O", 0.9923, 0.5876, 0.7835], ["O", 0.7954, 0.9393, 0.268], ["O", 0.2397, 0.4753, 0.3727], ["O", 0.0024, 0.2465, 0.6469], ["O", 0.7446, 0.1471, 0.6077], ["O", 0.932, 0.4468, 0.895], ["Nb", 0.3709, 0.8145, 0.5373], ["O", 0.9349, 0.0546, 0.3797], ["O", 0.7736, 0.298, 0.3935], ["O", 0.8666, 0.7624, 0.7701], ["O", 0.5081, 0.3646, 0.522], ["O", 0.1874, 0.6565, 0.5033], ["Nb", 0.7964, 0.2311, 0.4631], ["O", 0.7393, 0.7653, 0.4208], ["Ti", 0.0776, 0.8565, 0.3912], ["O", 0.9917, 0.496, 0.3272], ["O", 0.8148, 0.5434, 0.6659], ["O", 0.2155, 0.1895, 0.3706], ["Nb", 0.9219, 0.6556, 0.7256], ["O", 0.3851, 0.124, 0.5829], ["O", 0.2689, 0.3339, 0.7979], ["Nb", 0.3024, 0.7015, 0.697], ["O", 0.4977, 0.3843, 0.3482], ["O", 0.7171, 0.5059, 0.44], ["Nb", 0.3897, 0.6306, 0.415], ["O", 0.5367, 0.8823, 0.5796], ["O", 0.9676, 0.3131, 0.795], ["O", 0.102, 0.0442, 0.245], ["O", 0.565, 0.1485, 0.6875], ["O", 0.3859, 0.9653, 0.5008], ["O", 0.5117, 0.0527, 0.8059], ["O", 0.6653, 0.6969, 0.6835], ["Nb", 0.6625, 0.6805, 0.7699], ["O", 0.5192, 0.8393, 0.681], ["Nb", 0.0969, 0.4625, 0.5074], ["O", 0.6504, 0.2124, 0.5077], ["O", 0.7749, 0.9298, 0.6181], ["Nb", 0.109, 0.2838, 0.3721], ["O", 0.0301, 0.1359, 0.7407], ["Nb", 0.896, 0.1141, 0.5876], ["Nb", 0.3675, 0.5311, 0.8123], ["O", 0.5252, 0.6593, 0.3589], ["O", 0.3197, 0.3765, 0.5814], ["O", 0.922, 0.2431, 0.5279], ["O", 0.2039, 0.7803, 0.2893], ["H", 0.956, 0.4282, 0.2977], ["H", 0.6, 0.9025, 0.2768], ["H", 0.0629, 0.5877, 0.3121], ["H", 0.1569, 0.9975, 0.2472], ["H", 0.2534, 0.392, 0.913], ["H", 0.8336, 0.4163, 0.8989], ["H", 0.7209, 0.9466, 0.7573], ["H", 0.3946, 0.39, 0.9088]]}, "definitions": "The barrier for holes is the channel's valence edge less the insulator's, and that for electrons is the insulator's conduction edge less the channel's. By our own rule, the glass's valence edge passes over one filled level for every 20 anions, which in oxides usually puts it 0.2 to 0.7 eV under the highest, and with nitrogen can put it further. Its conduction edge passes over up to as many empty levels that are spread over fewer than ten atoms.", "run_times": ["r²SCAN and HSE06 on the channel in our DFT code, 2 runs (3 to 12 atoms): 22 to 28 s each on 16 vCPUs (AMD EPYC, Intel Xeon).", "melt, quench and vibrations of the glass with PET-MAD, 6 runs (102 atoms): 1,759 to 2,333 s each on 4 vCPUs (AMD EPYC).", "r²SCAN relaxation of the glass in our DFT code, 6 runs (102 atoms): 398 to 823 s each on 16 vCPUs (AMD EPYC).", "levels of the glass in our DFT code, once with HSE06 and twice with dielectric-dependent PBE0, 6 runs (102 atoms): 441 to 710 s each on 16 vCPUs (AMD EPYC).", "melt and quench of the film with PET-MAD, 16 runs (114 atoms): 836 to 2,286 s each on 4 vCPUs (AMD EPYC, Intel Xeon).", "relaxation of the sheet on the film with PET-MAD and D3, 16 runs (150 atoms): 235 to 990 s each on 4 vCPUs (AMD EPYC, Intel Xeon).", "r²SCAN+rVV10 relaxation of the stack in our DFT code, 16 runs (150 atoms): 60 to 110 s each on 16 vCPUs (AMD EPYC)."]}